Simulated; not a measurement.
{"formula": "BaZnSiO4", "space_group": "P6_3", "property": "vacancy", "of": {"defect": "Si vacancy", "charge": 0}, "method": {"name": "r²SCAN supercell, relaxed in a fixed cell", "program": "dft", "known_error": "In 25 pure metals the vacancy's energy was 0.3 eV from the measured one on average and up to 1.1 eV off, and five vacancies other than O's in compounds with a gap were 0.2 to 1.1 eV too low; no alloy or metallic compound was checked, and of magnetic compounds only two oxides, whose O vacancies were 0.3 and 0.9 eV too high."}, "notes": ["Only the neutral defect was calculated, though in a crystal with a gap a charged one may cost less.", "The remaining notes are on the crystal's structure and ground state.", "The gap in r²SCAN is typically 20 to 30% too narrow, by our tests."], "structure": {"cell": {"a": 9.097, "c": 8.727}, "sites": [["Ba", "2a", 0, 0, 0], ["Ba", "2b", "1/3", "2/3", 0.0291], ["Ba", "2b", "1/3", "2/3", 0.5301], ["Zn", "6c", 0.0107, 0.3299, 0.2171], ["Si", "6c", 0.0119, 0.3399, 0.8185], ["O", "6c", 0.0657, 0.3486, 0.9979], ["O", "6c", 0.0882, 0.2344, 0.7297], ["O", "6c", 0.0957, 0.5349, 0.757], ["O", "6c", 0.1945, 0.7616, 0.3009]], "relaxed_in": "r²SCAN", "starting_structure": "a calculated one from the Materials Project"}, "values": {"formation_energy_with_its_atom_put_in_its_element_eV": null, "element_as": null, "change_of_net_moment_muB": null}, "ground_state": {"method": "r²SCAN", "program": "dft", "energy_above_hull_meV_per_atom": 10, "magnetic_order": "none"}, "notes_on_the_results": {"notes": ["Its energy isn't settled. Of the 93 atoms over 5.1 Å away, it moves 5 by more than the 0.5 Å that is allowed. The largest such move is O's 0.82 Å, so the supercell may be too small for it, or the crystal unstable. In a supercell of 126 atoms that repeats every 12.6 Å, the calculation gave 12.72 eV for the vacancy, against Si (space group Fd-3m). A lone vacancy's energy in this crystal may be very different, so nothing here counts as a value. A learned potential (PET-OMat) gave DFT its first guess. Ten further starting structures for DFT had a new bond or two between the vacancy's anions, or one anion moved into the empty site. Those gave no clearly lower form."]}, "run_times": {"this_property": ["The learned potential PET-OMat, relaxations of a supercell with a vacancy (125 atoms, 1 defect position): 12 min on 16 vCPUs (AMD EPYC).", "r²SCAN relaxation in a fixed cell, 13 runs (4 k-points): from 1.7 min (126 atoms, 11 steps) to 12 min (125 atoms, 20 steps) on 16 vCPUs, summing to 45 min.", "r²SCAN single point, 27 runs: from 46 s to 2.1 min (both of those: 125 atoms, 4 k-points, spin-polarised) on 16 vCPUs, summing to 37 min.", "r²SCAN single point, 2 runs (42 atoms): 28 s (12 k-points) and 46 s (3×3×3 k-mesh) on 4 vCPUs (Intel Xeon).", "Together these used 25 vCPU-hours.", "Its runs, timed or not, include those on the perfect crystal, but not any shared ones behind its element's energy."]}}